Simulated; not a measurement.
{"step": "O2* → 2 O*", "face": "tetragonal WSi₂(112)", "about": "Part of a network of reactions for the thermal atomic layer deposition of WSi2 on itself. The slab was cut from the crystal at rev-vdW-DF2's lattice (a = 3.226, c = 7.858 Å), and is 8.4 Å thick, with its lowest 57% of atoms held and Si outermost. In rev-vdW-DF2 it had the lowest surface energy of 19 endings of 9 low-index faces that aren't polar, each in its smallest cell, at chemical potentials midway between those of the film's equilibria with its two neighbouring solids. In rev-vdW-DF2's tests of this slab with Cl, CO and an adatom, a finer k-mesh than the energies' moved an energy of adsorption by up to 0.005 eV (0.3%), a wider cell (where the site was the same) by 0.04 eV (2.4%), and more held layers by 0.09 eV (5.5%), where the percentages are of those energies' mean size. Its outer atoms shift off their symmetric places, in patterns that lie within 0.02 eV a cell of one another. The film is taken to be this form of the crystal, though it may grow in another, or be amorphous.", "method": "Plane-wave PAW DFT in our DFT code. rev-vdW-DF2 made the structures and vibrations, from starts that learned potentials proposed, and r²SCAN+rVV10, optB88-vdW and RPBE are single points on those structures. optB88-vdW is close kin to rev-vdW-DF2, so their agreement shows little, and RPBE has no dispersion, so it binds large fragments too weakly. A star marks what is adsorbed. Each fragment is alone in its cell on a clean face, where a film that grows is crowded and rough. Energies are electronic, with no zero-point energy unless they say so. The slab is W24Si60, with its lowest 48 atoms held, in a cell of 1.24 nm² by 22.5 Å, with a dipole correction. Its k-mesh is 2×2 shifted for structures and 3×3 for energies, which are extrapolated from a Gaussian smearing of 0.2 eV. Each energy had a search for lower electronic states. rev-vdW-DF2's also tested for a magnet, and the other methods have spin only where it found one. Wavenumbers are with the slab held still, so by the reduced mass the stretch of a bond to one of its atoms is too low, by up to about half where that atom is much the lighter. Reactants and products are each at their lowest found, and apart, from runs that aren't among those timed here. For a metal complex that any cycle doses, a whole silane, H2, O2, O3 and N2O, that is only among the forms in which it lands from the gas. Free molecules and solids were relaxed in rev-vdW-DF2 too, in cells and meshes of their own, and each method has one cutoff for them and the slab. Atoms count as bonded within 1.22 times the sum of their covalent radii plus 0.1 Å, and hollows of different stacking aren't told apart.", "search": "The learned potential PET-MAD began 18 scans and 40 guesses with the bonds half made, and refined the lowest, which it also tried at 24 other places. Another learned potential climbed from 32 copies of the lowest tops. DFT tried 2 of the lowest paths, and a lower one may exist. Moves between sites and conformers are taken to be faster than the step. One calculator jumped between all these structures, which is the likely cause of any warning on its trajectory's energy.", "known_errors": ["Against 15 barriers of small molecules on Ru, Rh, Ir and NiAl, derived from measurements (three are those of functionals that match molecular beams, one of them RPBE), the mean absolute error was 0.41 eV (46% of the mean size) in rev-vdW-DF2, 0.50 (55%) in r²SCAN+rVV10, 0.35 (39%) in optB88-vdW and 0.16 (18%) in RPBE. On average rev-vdW-DF2 put the 7 from the gas 0.56 eV (77%) too low, the 5 splittings on the surface 0.29 eV (31%) too low and the 3 recombinations 0.28 eV (22%) too high. In rev-vdW-DF2, 29 differences between them of over 0.2 eV (0.87 on average) were 58% off, and 86% had the right sign. So rev-vdW-DF2 missed our pass mark (0.2 eV and 25%, with differences under 50% off and 85% right in sign). RPBE met it. Trends between faces are barely tested. No measured case had a halogen, a precursor or a large ligand, or was on Mo or a silicide.", "A random 162 steps were searched again on PET-MAD alone, about three times as hard and from another seed. In rev-vdW-DF2 its top was over 0.1 eV lower (about 14% of a typical barrier) in 24, and that much higher in 11. Only 10 of the lower ones were converged saddles that lead to the products, and those were at most 0.5 eV lower.", "As a test of the program alone, VASP made r²SCAN+rVV10 single points on the same structures for 1099 steps of smaller fragments without spin. Its barriers differed from our DFT code's by a mean 0.004 eV (0.6% of their mean size), and by at most 0.03."], "outcome": "On the lowest proposed path DFT found no saddle, and its start relaxed straight to the products. The top is no stationary point: DFT relaxed it with its reacting coordinates held where PET-MAD's path was highest, and with springs on any other bond within the adsorbate that was about to part.", "top_above_the_free_molecule_eV": {"rev-vdW-DF2": -2.93, "r²SCAN+rVV10": -2.86, "optB88-vdW": -3.03, "RPBE": -2.24, "range": "0.79 eV, 29% of their mean size (0.17 eV without RPBE)", "signs": "agree"}, "rates": {"about": "By transition-state theory, at kT/h over the highest in free energy of the top and the two sides, with no tunnelling, diffusion or count of equivalent paths. Where two fragments meet, a constant is per site, and is to be multiplied by both coverages. The adsorbate's atoms vibrate harmonically on a rigid slab, with imaginary modes and those under 50 cm⁻¹ raised to that, which understates the entropy of what is loosely bound.", "°C": [200, 300, 400], "backward": {"rev-vdW-DF2_zero_point_change_to_the_top_eV": -0.05, "rev-vdW-DF2_prefactor_over_the_top_at_300_°C_per_s": "2.4e+13", "log10_rate_constant_per_s": {"rev-vdW-DF2": [-26.8, -19.7, -14.8], "r²SCAN+rVV10": [-31.4, -23.5, -18.0], "optB88-vdW": [-27.4, -20.2, -15.2], "RPBE": [-24.4, -17.7, -13.1], "range": [7.0, 5.8, 4.9], "range_without_RPBE": [4.6, 3.8, 3.2]}}}, "in_rev-vdW-DF2": {"apart": {"O*": "O to 2 Si"}, "along_the_path": {"top": {"eV_against_the_top_on_the_structures_mesh": 0.0, "parting_O1–O2_Å": 1.61, "bonded": "O to 1 Si (×2)"}, "after": {"eV_against_the_top_on_the_structures_mesh": -2.88, "parting_O1–O2_Å": 3.31, "bonded": "O to 2 Si; O to 1 Si"}}, "at_the_top": {"bonds_to_the_slab_Å": {"O1–Si(s)": [1.7], "O2–Si(s)": [1.69]}, "own_bonds_Å": {"O1–O2": 1.61}, "bader_charge_e": -1.77, "bader_charges_e": {"O1": -0.88, "O2": -0.89}, "work_function_eV": {"clean": 4.63, "with_it": 4.96}, "largest_move_of_a_slab_atom_Å": 0.39, "wavenumbers_cm-1": "363i 108 168 262 555 618", "structure_Å": "O1 0.00 0.00 1.04; O2 1.41 -0.62 1.48; Si(s) -0.58 -0.71 -0.40; Si(s) 2.11 -1.25 0.07"}}, "notes": ["O2* has no energy, as it relaxed to 2 O*."], "doubts": ["Some of these results are doubtful; see the notes after them."], "notes_on_the_results": {"doubts": ["O* moves distant atoms of the slab by up to 0.49 Å, so its energy may include a change of the face itself.", "On PET-MAD the molecule broke as it landed in 31 of 40 tries, so it probably also has a faster way to split than this one."]}, "run_times": ["a search for a fragment's poses with the learned potential PET-MAD (86 atoms): 443 s on 16 vCPUs (AMD EPYC).", "a search for a step's saddles with the learned potential PET-MAD (86 atoms): 1,242 s on 16 vCPUs (AMD EPYC).", "rev-vdW-DF2 search for a saddle and its ends in our DFT code, with the learned potential PET-MAD choosing the steps (86 atoms): 552 s on 16 vCPUs (AMD EPYC).", "rev-vdW-DF2 relaxation of a slab in our DFT code (84 atoms): 26 s on 16 vCPUs (AMD EPYC).", "rev-vdW-DF2 single point on a slab in our DFT code, with a search for lower electronic states, 3 runs (84 to 86 atoms): 18 to 300 s each on 16 vCPUs (AMD EPYC).", "r²SCAN+rVV10 single point on a slab in our DFT code, with a search for lower electronic states, 2 runs (84 to 86 atoms): 68 to 113 s each on 16 vCPUs (AMD EPYC).", "optB88-vdW single point on a slab in our DFT code, with a search for lower electronic states, 2 runs (84 to 86 atoms): 23 to 53 s each on 16 vCPUs (AMD EPYC).", "RPBE single point on a slab in our DFT code, with a search for lower electronic states, 2 runs (84 to 86 atoms): 18 to 24 s each on 16 vCPUs (AMD EPYC).", "searches for saddles and their ends with a learned potential, and not DFT (86 atoms): 19 s on one shared H100.", "rev-vdW-DF2 force constants of an adsorbate by finite differences in our DFT code (86 atoms): 183 s on 16 vCPUs (AMD EPYC)."]}